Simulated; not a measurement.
{"formula": "BaO2", "space_group": "Cmce", "property": "Seebeck coefficient against doping and temperature", "of": {"carriers": "electrons"}, "method": {"name": "Boltzmann equation at a constant relaxation time, on r²SCAN's bands with spin–orbit coupling", "program": "The DFT code and BoltzTraP2 26.3.1", "known_error": "In our only tests with gaps over 1 eV in r²SCAN, on three oxides and TiCoSb, whose gaps reach 2.2 eV, it fell short of all 14 measured coefficients, typically by a third."}, "notes": ["BoltzTraP2 interpolated the bands from 111 k-points that symmetry leaves distinct, and misses further points near the edges by about 2 meV.", "Each mass is that of one parabolic band with as many electrons and the same conductivity or Seebeck coefficient.", "The values without an axis are for grains of all orientations side by side.", "While one sign of carrier conducts, the coefficient depends on how the relaxation time changes with energy, and not on its length. The second set of values has scattering in proportion to the density of states, which in doped crystals missed measurements by more, nearly always falling short, and sometimes had the wrong sign.", "Doping only moves the Fermi level in the static crystal's bands, which is crude at 10²¹ per cm³. Phonon drag and polarons are left out, and whether the crystal can be so doped or so heated isn't calculated.", "The remaining notes are on the crystal's structure and ground state.", "The gap in r²SCAN is typically 20 to 30% too narrow, by our tests."], "caution": "Some of these results are doubtful; see the notes after them.", "values": {"net_doping_per_cm3": [1e+18, 1e+19, 1e+20, 1e+21], "seebeck_coefficient_microvolt_per_K": {"300 K": [-700, -502, -309, -137], "600 K": [-776, -577, -379, -184], "900 K": [-799, -601, -402, -201]}, "seebeck_coefficient_with_scattering_by_density_of_states_microvolt_per_K": {"300 K": [-601, -404, -217, -97], "600 K": [-749, -552, -357, -189], "900 K": [-811, -613, -416, -228]}, "seebeck_coefficient_by_axis_microvolt_per_K": {"a": {"300 K": [-722, -524, -331, -135], "600 K": [-759, -560, -361, -155], "900 K": [-773, -574, -375, -170]}, "b": {"300 K": [-685, -487, -293, -127], "600 K": [-775, -577, -379, -188], "900 K": [-806, -608, -410, -212]}, "c": {"300 K": [-714, -516, -322, -148], "600 K": [-780, -582, -383, -184], "900 K": [-796, -597, -398, -195]}}, "conductivity_over_relaxation_time_1e18_per_ohm_m_s": {"300 K": [0.0066, 0.065, 0.63, 5.3], "600 K": [0.0048, 0.048, 0.48, 4.4], "900 K": [0.0041, 0.041, 0.41, 3.8]}, "conductivity_over_relaxation_time_by_axis_1e18_per_ohm_m_s": {"a": {"300 K": [0.0018, 0.018, 0.17, 1.7], "600 K": [0.0013, 0.013, 0.13, 1.2], "900 K": [0.00099, 0.0099, 0.098, 0.88]}, "b": {"300 K": [0.0099, 0.099, 0.95, 7.2], "600 K": [0.0068, 0.068, 0.67, 6.1], "900 K": [0.0058, 0.058, 0.58, 5.5]}, "c": {"300 K": [0.008, 0.08, 0.78, 7.0], "600 K": [0.0064, 0.064, 0.64, 6.0], "900 K": [0.0054, 0.054, 0.54, 5.1]}}, "fermi_level_above_the_conduction_band_bottom_eV": {"300 K": [-0.14, -0.08, -0.02, 0.06], "600 K": [-0.35, -0.23, -0.11, 0.02], "900 K": [-0.57, -0.4, -0.21, -0.02]}, "conductivity_mass_in_electron_masses": {"300 K": [4.3, 4.3, 4.4, 5.3], "600 K": [5.8, 5.8, 5.9, 6.4], "900 K": [6.9, 6.9, 6.9, 7.4]}, "seebeck_mass_in_electron_masses": {"300 K": [5.0, 5.0, 5.1, 5.4], "600 K": [4.5, 4.5, 4.4, 4.2], "900 K": [3.5, 3.5, 3.5, 3.2]}, "highest_power_factor_over_relaxation_time_1e10_W_per_m_K2_s": {"300 K": 10, "600 K": 15, "900 K": 16}, "doping_at_that_power_factor_per_cm3": {"300 K": 7e+20, "600 K": 1e+21, "900 K": 1e+21}, "seebeck_coefficient_at_that_power_factor_microvolt_per_K": {"300 K": -158, "600 K": -184, "900 K": -201}, "gap_of_these_bands_eV": 3.15}, "structure": {"cell": {"a": 13.581, "b": 8.14, "c": 7.658}, "sites": [["Ba", "8d", 0.2299, 0, 0], ["Ba", "8f", 0, 0.1848, 0.3581], ["O", "16g", 0.1157, 0.0821, 0.7002], ["O", "16g", 0.1392, 0.239, 0.6113]], "relaxed_in": "r²SCAN", "starting_structure": "a calculated one from the Alexandria database"}, "ground_state": {"method": "r²SCAN", "program": "dft", "energy_above_hull_meV_per_atom": 73, "magnetic_order": "none"}, "notes_on_the_results": {"notes": ["The bands have a gap of 3.15 eV, against a gap of 3.15 eV without spin–orbit coupling.", "Within 0.3 eV of their bottom, the conduction bands have minima at the zone-boundary point k = (1, 0, 0) (one valley) and at the zone-boundary point k = (0.5, 0.5, 0.5) (one valley, 0.10 eV higher). Here k is in the reciprocal axes of the conventional cell. Valleys with a barrier of under 15 meV between them count as one.", "The highest power factor is sought among the dopings of 10¹⁷ to 10²¹ per cm³ that give the coefficient the carriers' own sign, and leave the Fermi level within 0.5 eV of the gap. At 600 and 900 K it is still rising at one of those limits.", "The remaining notes are on the crystal's structure and ground state.", "The crystal lies 73 meV per atom above another structure of this formula, a measured one (COD 9013413) in space group I4/mmm."]}, "run_times": {"this_property": ["r²SCAN+SOC single point with band energies, 2 runs (24 atoms, 3×3×3 k-mesh): 32 s (bands at 24 k-points) and 95 s (bands at 115 k-points) on 16 vCPUs (Intel Xeon).", "BoltzTraP2, band interpolation and Boltzmann transport (24 atoms, 22 bands, 111 irreducible k-points): 4 s on 4 vCPUs (Intel Xeon).", "BoltzTraP2, band interpolation and search for valleys (24 atoms, 22 bands, 111 irreducible k-points): 2 s on 4 vCPUs (Intel Xeon).", "Together these used 34 vCPU-minutes."]}}